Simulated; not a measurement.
{"formula": "Al4SbAs3", "space_group": "P-43m", "property": "phonon-limited carrier mobility", "of": {"carriers": "electrons"}, "method": {"name": "Iterated Boltzmann equation with all phonons and electron–phonon matrix elements in PBEsol at the structure given, dipoles and quadrupoles included, on bands that our own script fitted to HSE06's, without spin–orbit coupling", "program": "ABINIT 10.8.3, and our DFT code for HSE06's bands", "known_error": "It leaves out defects, dopants and two-phonon scattering, and in our tests on ten mobilities it gave 0.7 to 3.2 times the measured value, and typically 1.7 times."}, "notes": ["The mobility is the ordered model's. Order can split the bands' edges, and scattering by disorder is left out, so the disordered alloy's may be several times lower.", "The remaining notes are on the crystal's structure and ground state.", "Without spin–orbit coupling, a narrow gap in r²SCAN+rVV10 of a compound of Sb, Te, Hg or Tl can be too wide as well as too narrow.", "With spin–orbit coupling a gap in r²SCAN+rVV10 is usually too narrow, so it needn't be nearer the real one than the gap without."], "structure": {"cell": {"a": 5.79}, "sites": [["Al", "4e", 0.2591, 0.2591, 0.2591], ["Sb", "1a", 0, 0, 0], ["As", "3c", 0, 0.5, 0.5]], "relaxed_in": "r²SCAN+rVV10", "starting_structure": "an ordered model of a disordered alloy, made by putting other elements into a structure from the Materials Project or the Crystallography Open Database and relaxing it with the learned potential PET-OMat"}, "values": {"drift_mobility_300K_cm2_per_V_s": 1200, "weighted_mobility_300K_cm2_per_V_s": 120, "diffusion_coefficient_300K_cm2_per_s": 31, "momentum_relaxation_time_300K_fs": 160, "acoustic_branches_share_of_resistance_to_nearest_5_percent": 5, "conductivity_mass_300K_in_electron_masses": 0.23, "density_of_states_mass_of_all_valleys_300K_in_electron_masses": 0.21, "effective_density_of_states_300K_1e19_per_cm3": 0.24, "modelled_seebeck_coefficient_at_1e18_per_cm3_300K_microvolt_per_K": -240, "modelled_highest_power_factor_300K_microwatt_per_cm_K2": 12, "electronic_permittivity": 9.0, "static_permittivity": 10.8, "highest_phonon_energy_meV": 48}, "ground_state": {"method": "r²SCAN+rVV10", "program": "our DFT code", "energy_above_hull_meV_per_atom": 30, "magnetic_order": "none"}, "notes_on_the_results": {"notes": ["The electrons lie in one valley at Γ.", "The permittivities are PBEsol's, with its gap widened by 0.72 eV, as much as HSE06 widens it between PBEsol's edges. 1/ε∞ − 1/ε₀, together with the polar phonons' energy, sets how strongly those of long wavelength scatter. At shorter wavelengths the scattering keeps more of PBEsol's own screening.", "The Seebeck coefficient and the power factor are from a model with these carriers alone, in which the conductivity is a power of the energy, fitted to the Boltzmann equation's solution. The power factor is the highest within the doping that the model covers, at about 2 × 10¹⁸ per cm³. The model leaves out scattering by dopants, screening by their carriers, and phonon drag. In our tests on 19 samples of seven crystals, within the doping that it covers, the model gave 0.3 to 1.4 times the measured Seebeck coefficients, and typically 0.8 times. It gave 1.2 to 6 times four measured power factors.", "With PBEsol's own bands (conductivity mass 0.19 mₑ) and electronic permittivity (10.5), the mobility would be about 1.6 times as high. With a third as many wavevectors for the carriers, the mobility is 4% higher."]}, "run_times": {"this_property": ["ABINIT, PBEsol search for band valleys with its ground state (8 atoms): 66 s on 32 vCPUs (AMD EPYC).", "ABINIT, PBEsol DFPT electron–phonon coupling with its ground state and iterative Boltzmann mobilities (8 atoms, 3×3×3 q-mesh, k-meshes up to 66×66×66 near the band edge): 14 min on 60 vCPUs (Intel Xeon)."]}}